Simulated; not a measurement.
{"formula": "Cu2SnTe3", "space_group": "Imm2", "property": "Raman spectrum", "method": {"name": "harmonic modes at Γ, from force constants by displacements in r²SCAN+rVV10", "program": "The DFT code, with our own scripts for the modes and their symmetries", "known_error": "In our tests on 8 metals, half of 23 measured Raman lines were met within 2.1%, but three were 13 to 15% off."}, "notes": ["Only a few kinds of bond are examined in naming a mode's motion, so it may also stretch others.", "The lines' areas aren't calculated.", "The k-points can move a metal's low modes far: in our tests a denser mesh raised one by half in one metal, and made a large imaginary one real in another.", "The values leave out spin–orbit coupling.", "The remaining notes are on the crystal's structure and ground state.", "r²SCAN+rVV10 puts Cu's and Ag's filled d levels too high, so such a compound's gap is typically 0.6 to 1.1 eV too narrow, and can close."], "caution": "Some of these results are doubtful; see the notes after them.", "structure": {"cell": {"a": 4.338, "b": 12.914, "c": 6.046}, "sites": [["Cu", "4d", 0, 0.3299, 0], ["Sn", "2a", 0, 0, 0.0269], ["Te", "2b", 0, 0.5, 0.2203], ["Te", "4d", 0, 0.1801, 0.2777]], "relaxed_in": "r²SCAN+rVV10", "starting_structure": "a calculated one from the Materials Project"}, "values": {"lines_allowed_by_symmetry": 15, "strongest_line_cm-1": null, "strongest_line_percent_of_area": null, "strongest_line_efficiency_1e-9_per_cm_per_sr": null, "total_efficiency_1e-9_per_cm_per_sr": null, "lines": [{"frequency_cm-1": 46, "symmetry": "A2", "kinetic_energy_and_motion": "Te 60%, Cu 40%"}, {"frequency_cm-1": 51, "symmetry": "B1", "kinetic_energy_and_motion": "Te 51%, Sn 34%, Cu 15%"}, {"frequency_cm-1": 71, "symmetry": "B2", "kinetic_energy_and_motion": "Te 48%, Cu 29%, Sn 23%"}, {"frequency_cm-1": 78, "symmetry": "A1", "kinetic_energy_and_motion": "Te 49%, Cu 32%, Sn 19%"}, {"frequency_cm-1": 122, "symmetry": "B2", "kinetic_energy_and_motion": "Te 68%, Cu 29%"}, {"frequency_cm-1": 126, "symmetry": "A1", "kinetic_energy_and_motion": "Te 76%, Cu 22%"}, {"frequency_cm-1": 139, "symmetry": "A1", "kinetic_energy_and_motion": "Cu 68%, Te 27%; stretches Cu–Te"}, {"frequency_cm-1": 150, "symmetry": "B2", "kinetic_energy_and_motion": "Cu 64%, Te 34%; stretches Cu–Te"}, {"frequency_cm-1": 153, "symmetry": "B1", "kinetic_energy_and_motion": "Te 52%, Sn 47%"}, {"frequency_cm-1": 163, "symmetry": "B2", "kinetic_energy_and_motion": "Cu 57%, Te 43%; stretches Cu–Te"}, {"frequency_cm-1": 170, "symmetry": "A1", "kinetic_energy_and_motion": "Cu 52%, Te 39%; stretches Cu–Te"}, {"frequency_cm-1": 177, "symmetry": "A2", "kinetic_energy_and_motion": "Cu 60%, Te 40%; stretches Cu–Te"}, {"frequency_cm-1": 178, "symmetry": "B1", "kinetic_energy_and_motion": "Cu 64%, Te 36%; stretches Cu–Te"}, {"frequency_cm-1": 188, "symmetry": "B2", "kinetic_energy_and_motion": "Sn 54%, Te 46%"}, {"frequency_cm-1": 189, "symmetry": "A1", "kinetic_energy_and_motion": "Te 48%, Sn 47%"}], "optical_modes_by_where_symmetry_allows_them": {"Raman": "2A2", "Raman and infrared": "5A1 + 3B1 + 5B2"}}, "ground_state": {"method": "r²SCAN+rVV10", "program": "dft", "energy_above_hull_meV_per_atom": 18, "magnetic_order": "none"}, "notes_on_the_results": {"notes": ["In r²SCAN+rVV10 the crystal has no gap, so any laser would be in resonance.", "A separate calculation of its harmonic spectrum, by frozen waves, found no imaginary mode at its own wavevectors."]}, "run_times": {"this_property": ["r²SCAN+rVV10 finite-difference Γ-point phonons with their ground state (6 atoms, 540 k-points): 5.7 min on 16 vCPUs (AMD EPYC)."]}}